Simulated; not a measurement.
{"formula": "La2Hf2O7", "space_group": "Fd-3m", "property": "point defect", "of": {"defect": "Zr on La's site"}, "method": {"name": "HSE06 supercell at one k-point, with the atoms held where r²SCAN left them after a search in PBEsol, and corrected for its size", "program": "VASP 6.6.1, with our DFT code for the band gap and the permittivities, and pydefect 0.10.1 for the correction", "known_error": "Twenty donors' levels were 0.13 eV from measured ones on average, but the eight deeper than 0.1 eV were 0.3 off and the worst 1.2."}, "notes": ["The remaining notes are on the crystal's structure and ground state.", "The gap in r²SCAN is typically 20 to 30% too narrow, by our tests."], "caution": "Some of these results are doubtful; see the notes after them.", "structure": {"origin_choice": 2, "cell": {"a": 10.773}, "sites": [["La", "16c", 0, 0, 0], ["Hf", "16d", 0.5, 0.5, 0.5], ["O", "8a", 0.125, 0.125, 0.125], ["O", "48f", 0.42, 0.125, 0.125]], "relaxed_in": "r²SCAN", "starting_structure": "a calculated one from the Materials Project"}, "values": {"host_band_gap_eV": 5.98, "stable_charges": null, "transition_levels": [{"charges": "+1/0", "above_valence_band_eV": 5.02, "below_conduction_band_eV": 0.96}, {"charges": "0/-2", "above_valence_band_eV": null, "below_conduction_band_eV": null}, {"charges": "-2/-3", "above_valence_band_eV": 5.5, "below_conduction_band_eV": 0.48}]}, "ground_state": {"method": "r²SCAN", "program": "our DFT code", "energy_above_hull_meV_per_atom": 0, "magnetic_order": "none"}, "notes_on_the_results": {"notes": ["Charges from +1 to −3 were calculated, in a supercell of 88 atoms whose images lie 10.8 Å apart. There, at one mean-value k-point, away from Γ, VASP relaxed 20 defect structures with PBEsol, and then, with r²SCAN, the best at each charge that the defect held. A relaxation stops, often at its first step in the second functional, once it is predicted to gain under 4 meV more in the first or 8 meV in the second, and that gain is counted. One that runs out of steps may have up to 50 meV left. The size correction (after Kumagai and Oba) uses a static permittivity of 27.", "VASP then ran HSE06 on five of the defect's structures and on the perfect cell, with the atoms held. Those are the states that were stable in r²SCAN or might become so, and the hybrid hasn't tested any other charge. The valence-band top is the perfect cell's highest level, moved by r²SCAN's step from its k-point to the true top, and the gap of 6.0 eV is HSE06's by our DFT code. These values leave out spin–orbit coupling, which narrows the ground state's gap by 0.06 eV.", "The study in r²SCAN has these doubts. The closed shell at a charge of −1 came out unstable beside a stable open one, from whose structure it wasn't started. So a lower form or spin of it may have been missed, and its energy and levels aren't settled. The hybrid ran only on its structures, so a level beside a charge of −1 isn't settled here either.", "As the Fermi level rises through the gap, the defect's charge seems to go from +1 to 0, then −2, then −3. (+1/0) lies 5.02 eV above the valence-band top and 0.96 eV below the conduction-band bottom. (0/−2) isn't settled, and came out 5.08 eV above the valence-band top and 0.90 eV below the conduction-band bottom. It takes more than one electron at once (negative U), and there the charge −1 lies 0.21 eV higher. (−2/−3) lies 5.50 eV above the valence-band top and 0.48 eV below the conduction-band bottom.", "Counting from the valence-band top, the study from r²SCAN's energies, in the same gap, has (+1/0) at 4.86 eV; (0/−2) at 5.03 eV; (−2/−3) at 5.36 eV. Not all of that study's levels are settled.", "At a charge of +1, it has 5 O at 2.03 to 2.15 Å, where La had 8 O at 2.33 to 2.64 Å (of which 3 O are now 3.18 to 3.52 Å away), and lies 0.7 Å off the site. At a charge of 0, with one unpaired electron and 77% of the atoms' spin on three La, it has 5 O at 1.96 to 2.16 Å, where La had 8 O at 2.33 to 2.64 Å (of which 3 O are now 3.24 to 3.55 Å away), and lies 0.7 Å off the site. At a charge of −2, with one unpaired electron and 61% of the atoms' spin on one Zr, it has 5 O at 2.06 to 2.17 Å, where La had 8 O at 2.33 to 2.64 Å (of which 3 O are now 3.08 to 3.51 Å away), and lies 0.7 Å off the site. At a charge of −3, it has 5 O at 1.99 to 2.17 Å, where La had 8 O at 2.33 to 2.64 Å (of which 3 O are now 3.08 to 3.58 Å away), and lies 0.7 Å off the site.", "Where Zr has a partly filled d or f shell, its levels are less sure, since its structures and spins are r²SCAN's, and a hybrid too can misplace such a shell. Much of the conduction-band bottom lies on La, whose 4f levels r²SCAN misplaces, so the defect's levels are less sure than usual.", "Places off the site weren't searched at a charge of +1, and so small an ion may lie lower at one. Only the nearest neighbours are listed, so longer bonds may be left out.", "In the study in r²SCAN, the last electron at a charge of −3 is bound hardly more deeply, if at all, than one that traps itself in the perfect crystal, which gains perhaps 0.65 eV with its self-interaction avoided. So it may belong or pass to the host, and that charge may not be stable. HSE06 often makes so wide a gap too narrow, by a few tenths of an eV or, in the widest, by over 2 eV, so levels may lie further from one edge or both than is given, and one just inside the true gap may be missed.", "The remaining notes are on the crystal's structure and ground state.", "Learned potentials relaxed some other structures of this formula and put them higher, and DFT didn't calculate them, so one may still be lower."]}, "run_times": {"this_property": ["Our DFT code, HSE06 single point with band energies (22 atoms, 16 k-points, bands at 1 k-point): 55 s on 16 vCPUs (AMD EPYC).", "Our DFT code, r²SCAN single point with band energies (22 atoms, 4×4×4 k-mesh, bands at 4 k-points): 9 s on 4 vCPUs (AMD EPYC).", "Our DFT code, r²SCAN DFPT Γ-point phonons, permittivity and Born charges with their ground state (22 atoms, 3×3×3 k-mesh, further k-points of its own for the field's response): 45 s on 16 vCPUs (AMD EPYC).", "pydefect, finite-size charge corrections, 25 runs: 2 to 4 s each on 4 vCPUs, summing to 65 s.", "Its runs, timed or not, include those on the perfect crystal, and the semilocal search for the defect's structures."]}}